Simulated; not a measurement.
{"formula": "SrPd6In6", "space_group": "Immm", "property": "relaxed structure and formation energy", "method": {"name": "r²SCAN", "program": "dft", "known_error": "On alloys and other crystals with few anions or none in our tests, it missed measured formation enthalpies by 0.05 eV per atom and volumes by 1.5% on average. Its competing phases and elements may have used any of our builds. Put on one zero, their energies agreed within 0.13 meV per atom in nine of ten, but about one magnetic run in fifty ended in another state."}, "notes": ["A learned potential took the relaxation's first steps, and DFT finished it. No distortion of lower symmetry was looked for, except any that an order of spins or orbitals brings, so the crystal may be unstable against one.", "The hull is built from a list of measured and predicted phases of these elements, in the same method. Most of those were relaxed by a learned potential and then loosely by DFT, which in a few left the potential's cell as it was.", "In our tests the cohesive energies of 22 transition metals missed by 0.4 eV per atom on average, and a compound carries its elements' errors in proportion.", "The states at the Fermi level are averaged over about 0.1 eV.", "A label such as Pd1 counts that element's sites, in the structure's order.", "The formation energy is relative to fcc Sr (ferromagnetic in r²SCAN, unlike the real metal; the moments lower that metal by about 8 meV per Sr atom), fcc Pd (ferromagnetic in r²SCAN, unlike the real metal; the moments lower that metal by about 10 meV per Pd atom) and tetragonal In.", "Our list of phases has no other structure of this formula, so none was compared."], "structure": {"cell": {"a": 5.64, "b": 9.163, "c": 9.779}, "sites": [["Sr", "2a", 0, 0, 0], ["Pd", "4h", 0, 0.2609, 0.5], ["Pd", "8k", 0.25, 0.25, 0.25], ["In", "4g", 0, 0.3412, 0], ["In", "4i", 0, 0, 0.3439], ["In", "4j", 0.5, 0, 0.1818]], "relaxed_in": "r²SCAN", "before_relaxation": {"source": "a calculated one from the Alexandria database", "space_group": "Immm", "cell": {"a": 5.662, "b": 9.253, "c": 9.911}, "sites": [["Sr", "2a", 0, 0, 0], ["Pd", "4h", 0, 0.2616, 0.5], ["Pd", "8k", 0.25, 0.25, 0.25], ["In", "4g", 0, 0.34, 0], ["In", "4i", 0, 0, 0.3434], ["In", "4j", 0.5, 0, 0.1807]]}}, "values": {"formation_energy_eV_per_atom": -0.583, "energy_above_hull_meV_per_atom": 50, "cohesive_energy_eV_per_atom": 3.72, "band_gap_eV": 0.0, "states_at_fermi_level_per_eV_per_atom": 0.57, "unenhanced_sommerfeld_coefficient_mJ_per_K2_per_mol_of_atoms": 1.33, "density_g_per_cm3": 9.3, "volume_Å3_per_atom": 19.44, "magnetic_order": "none", "dimensions_of_bonding": 3, "is_polar": false, "nearest_neighbours_Å": {"Pd–In": 2.77, "In–In": 2.91, "Sr–In": 3.13}, "neighbours": {"Sr": "8 In (2 at 3.13, 4 at 3.33 and 2 at 3.36 Å) and 12 Pd (4 at 3.57 and 8 at 3.63 Å)", "Pd1": "6 In (2 at 2.82, 2 at 2.84 and 2 at 2.97 Å), 4 Pd at 2.82 Å and 2 Sr at 3.57 Å [distorted icosahedron]", "Pd2": "6 In (2 at 2.77, 2 at 2.84 and 2 at 2.94 Å), 4 Pd at 2.82 Å and 2 Sr at 3.63 Å [icosahedron]", "In1": "7 In (1 at 2.91, 2 at 3.44 and 4 at 3.52 Å), 6 Pd (4 at 2.94 and 2 at 2.97 Å) and 1 Sr at 3.13 Å", "In2": "6 Pd at 2.84 Å, 7 In (1 at 3.05, 2 at 3.23 and 4 at 3.52 Å) and 1 Sr at 3.36 Å", "In3": "6 Pd (4 at 2.77 and 2 at 2.82 Å), 4 In (2 at 3.23 and 2 at 3.44 Å) and 2 Sr at 3.33 Å"}, "lowest_mixture_of_other_formulas": [{"formula": "SrPd3In2", "space_group": "P6mm", "share_of_atoms": 0.462, "formation_energy_eV_per_atom": -0.719, "structure_is_from": "our own calculations"}, {"formula": "Pd2In3", "space_group": "P-3m1", "share_of_atoms": 0.458, "formation_energy_eV_per_atom": -0.556, "structure_is_from": "the Materials Project"}, {"formula": "Pd13In9", "space_group": "P-3m1", "share_of_atoms": 0.081, "formation_energy_eV_per_atom": -0.588, "structure_is_by_analogy": true}], "energy_above_that_mixture_meV_per_atom": 50}, "notes_on_the_results": {"notes": ["The relaxed crystal is itself among the listed phases, one from Alexandria.", "No lower state came from starting with parallel or opposed spins."]}, "run_times": {"relaxation_and_ground_state": ["The learned potential PET-MAD, first guess at the structure, which DFT may not use (13 atoms): 13 s on 4 vCPUs (AMD EPYC).", "r²SCAN single point, 6 runs (13 atoms): from 18 s (144 k-points, light settings) to 34 s (144 k-points, spin-polarised, light settings) on 4 vCPUs (AMD EPYC), summing to 2.7 min.", "r²SCAN single point, 5 runs: from 11 s (13 atoms, 360 k-points) to 19 s (26 atoms, 72 k-points, spin-polarised, light settings) on 16 vCPUs (AMD EPYC), summing to 78 s.", "r²SCAN relaxation, 2 runs (13 atoms): 12 s (160 k-points, 5 steps) and 19 s (360 k-points, 4 steps) on 16 vCPUs (AMD EPYC).", "r²SCAN single point with band energies (13 atoms, 180 k-points, bands at 145 k-points): 23 s on 16 vCPUs (AMD EPYC).", "Together these used 47 vCPU-minutes."]}}